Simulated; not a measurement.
{"material": "Sc₃CoC₄ on GaAs(001)", "family": "metallic compounds on III–V and II–VI semiconductors", "design": {"semiconductor": "GaAs", "face": "(001)", "contact": "Sc3CoC4"}, "name": "Sc₃CoC₄ on GaAs(001)", "semiconductor": "GaAs", "semiconductor_face": "(001)", "contact": "Sc3CoC4", "contact_structure": "relaxed from COD 4109719", "contact_space_group": "Immm", "spin": "none, so any magnetic order is left out", "terminating_element": null, "segregated_element": null, "method": "Periodic cells of alternating semiconductor and contact, each with two interfaces and its own orientation of the contact, which takes the strain. The learned potential PET-MAD chose each cell's endings and arrangement. Our DFT code then relaxed all but the semiconductor's middle in r²SCAN (PAW, 480 eV). A barrier joins r²SCAN's Fermi level to the bulk's HSE06 band edges through the electrostatic potential in that middle, with spin–orbit coupling in the valence edge. It and the interface energy are means of the cell's two interfaces. The interface energy is against the bulk semiconductor and the strained contact, whose strain energy is the learned potential's, at the chemical potentials given, which are in the middle of any range that is left free, and against the pure element for any added atoms. That with no reservoir has each cell at the potentials that favour it least, of those that the two crystals allow. A relaxation has settled once its forces are under 0.12 eV/Å and the next step promises under 0.03 eV, or once they are under 0.35 eV/Å and two steps have gained under 0.03 eV.", "check_against_measurements": {"summary": "This method failed its comparison with measurements on such contacts. Against 47 published barriers of cleanly laid contacts on III–V crystals, nearly all pure metals and two on an antimony-covered face, it was 0.30 eV off (root mean square), and 0.19 eV too low on average. The difference between two contacts on one crystal was 0.22 eV off, which is worse than the 0.17 eV of predicting none, though the difference between two semiconductors under one metal did beat that. These compounds, the ordered alloys and interface energies are unchecked. So these values are this method's, and aren't known to be a real contact's.", "properties": {}}, "notes": ["arsenic's chemical potential is against its layers as r²SCAN relaxed them, which lie much further apart than in grey arsenic", "every interface is clean and at 0 K; the search lets the outer 3 to 4 Å of each crystal mix, which for a reactive metal can take up most or all of the contact, as that may be only 11 Å thick", "the search is short and can miss the lowest arrangement, and the barriers have no image lowering or band bending", "the k-mesh is shifted to leave out the zone's centre, so states at a band's very edge aren't sampled; a negative barrier means that the Fermi level lies in the band, and its size is rough", "VASP supplied the band edges' small steps from the k-mesh to the true extrema, and the spin–orbit shift"], "caution": "Some of these results are doubtful; see the notes after them.", "electron_barrier_eV": 0.56, "hole_barrier_eV": 0.66, "hse06_band_gap_eV": 1.23, "interface_energy_J_per_m2": -0.13, "interface_energy_with_no_reservoir_J_per_m2": 1.36, "values_are": "means over the cells", "cells_without_a_result": 0, "barrier_standard_error_eV": 0.19, "barrier_standard_error_is": "from the difference between a cell's two interfaces", "chemical_potentials_against_the_elements_eV": {"Ga": -0.45, "As": -0.45, "Sc": -0.54, "Co": -1.63, "C": -0.41}, "cells": [{"contact_face": "(101)", "contact_strains_percent": [2.3, -2.1], "area_angstrom2": 80.4, "formula": "C36As46Co9Ga41Sc38", "electron_barrier_eV": 0.48, "hole_barrier_eV": 0.74, "interface_energy_J_per_m2": 0.01, "rough_electron_barriers_at_the_semiconductors_upper_and_lower_faces_from_the_field_in_its_middle_eV": [0.13, 0.84], "k_mesh": [4, 4, 1], "largest_force_eV_per_angstrom": 0.112, "relaxation_settled": true, "thickest_mixed_layer_angstrom": 1.6, "contact_atoms": 83, "contact_atoms_over_3.6_angstrom_from_the_semiconductors": 58, "structure_from_the_learned_potential": {"lattice_angstrom": [[4.01, 8.019, 0.0], [-8.019, 4.01, 0.0], [3.665, -0.751, 37.11]], "species": ["Sc", "Sc", "Sc", "C", "C", "C", "C", "C", "C", "Co", "Co", "Co", "C", "C", "C", "C", "C", "C", "Sc", "Sc", "Sc", "Sc", "Sc", "Sc", "Sc", "Sc", "Sc", "As", "As", "Ga", "Ga", "As", "As", "As", "Sc", "Ga", "Ga", "Ga", "Ga", "As", "As", "As", "As", "As", "Ga", "Ga", "Ga", "Ga", "Ga", "As", "As", "As", "As", "As", "Ga", "Ga", "Ga", "Ga", "Ga", "As", "As", "As", "As", "As", "Ga", "Ga", "Ga", "Ga", "Ga", "As", "As", "As", "As", "As", "Ga", "Ga", "Ga", "Ga", "Ga", "As", "As", "As", "As", "As", "Ga", "Ga", "Ga", "Ga", "Ga", "As", "As", "As", "As", "As", "Ga", "Ga", "Ga", "Ga", "Ga", "As", "As", "As", "As", "As", "Ga", "Ga", "Ga", "Ga", "Ga", "Sc", "As", "As", "As", "As", "As", "As", "Sc", "Sc", "Sc", "Sc", "Sc", "Sc", "Sc", "Sc", "Sc", "C", "C", "C", "C", "C", "C", "Co", "Co", "Co", "C", "C", "C", "C", "C", "C", "Sc", "Sc", "Sc", "Sc", "Sc", "Sc", "Sc", "Sc", "Sc", "C", "C", "C", "C", "C", "C", "Co", "Co", "Co", "C", "C", "C", "C", "C", "C", "Sc", "Sc", "Sc", "Sc", "Sc", "Sc"], "cartesian_positions_angstrom": [[1.581, 8.669, -16.274], [-2.375, 7.378, -16.285], [-6.461, 6.024, -16.29], [-3.787, 9.218, -15.736], [-2.38, 9.666, -15.702], [1.577, 4.318, -15.708], [0.176, 3.836, -15.697], [-2.44, 3.005, -15.658], [-3.814, 2.532, -15.623], [2.44, 6.132, -15.333], [-5.562, 3.476, -15.233], [-1.576, 4.788, -15.224], [-4.749, 5.312, -14.862], [-3.334, 5.768, -14.851], [-7.348, 4.415, -14.843], [-0.7, 6.585, -14.794], [3.295, 7.903, -14.8], [0.708, 7.011, -14.754], [-4.707, 7.621, -14.451], [-0.798, 2.184, -14.317], [-0.64, 8.907, -14.246], [-3.339, 10.372, -13.792], [0.564, 4.894, -13.727], [-3.478, 3.802, -13.685], [-2.124, 6.435, -13.029], [-6.17, 5.25, -12.993], [2.056, 7.426, -12.922], [-2.911, 1.716, -12.114], [-5.124, 8.777, -12.051], [0.036, 2.951, -11.567], [-2.653, 8.824, -11.483], [-3.408, 11.434, -11.352], [-3.984, 5.274, -11.322], [-0.189, 5.63, -11.244], [-4.96, 2.867, -10.574], [-6.19, 5.897, -9.952], [-1.591, 2.026, -9.905], [1.877, 5.807, -9.92], [-2.128, 5.895, -9.751], [-2.059, 8.167, -8.817], [2.056, 7.952, -8.639], [-6.005, 7.902, -8.459], [-5.989, 3.95, -8.398], [-2.093, 3.902, -8.369], [-0.023, 8.04, -7.246], [-3.945, 8.07, -7.157], [3.994, 7.97, -7.096], [-0.005, 3.982, -7.046], [-4.071, 4.059, -6.939], [-4.024, 1.966, -5.682], [-3.983, 6.098, -5.651], [-4.007, 10.011, -5.667], [-0.008, 1.964, -5.669], [-0.011, 6.047, -5.726], [2.005, 6.015, -4.253], [-2.005, 2.005, -4.253], [-2.005, 6.015, -4.253], [-2.005, 10.024, -4.253], [-6.015, 6.015, -4.253], [2.005, 8.019, -2.835], [-2.005, 4.01, -2.835], [-2.005, 8.019, -2.835], [-6.015, 4.01, -2.835], [2.005, 4.01, -2.835], [-4.01, 8.019, -1.418], [4.01, 8.019, -1.418], [0.0, 4.01, -1.418], [0.0, 8.019, -1.418], [-4.01, 4.01, -1.418], [-4.01, 10.024, 0.0], [0.0, 2.005, 0.0], [0.0, 6.015, 0.0], [-4.01, 2.005, 0.0], [-4.01, 6.015, 0.0], [-2.005, 6.015, 1.418], [-2.005, 10.024, 1.418], [-6.015, 6.015, 1.418], [2.005, 6.015, 1.418], [-2.005, 2.005, 1.418], [-2.005, 8.019, 2.835], [-6.015, 4.01, 2.835], [2.005, 4.01, 2.835], [2.005, 8.019, 2.835], [-2.005, 4.01, 2.835], [0.0, 4.01, 4.253], [0.0, 8.019, 4.253], [-4.01, 4.01, 4.253], [-4.01, 8.019, 4.253], [0.0, 0.0, 4.253], [0.034, 5.998, 5.667], [-3.984, 2.01, 5.702], [-3.992, 6.021, 5.698], [-4.066, 10.019, 5.706], [0.018, 2.012, 5.653], [-2.032, 10.029, 7.045], [-1.942, 6.023, 7.064], [-6.026, 6.091, 7.074], [-1.934, 2.075, 7.101], [1.958, 5.916, 7.195], [-6.176, 4.062, 8.418], [1.785, 8.046, 8.466], [-2.091, 8.02, 8.482], [-1.766, 4.07, 8.579], [1.876, 3.911, 8.723], [-3.976, 3.89, 9.389], [-0.192, 8.333, 9.943], [-4.003, 7.727, 9.953], [-0.046, 3.942, 10.574], [2.604, 7.52, 10.642], [-6.453, 3.919, 11.041], [-4.117, 2.493, 11.345], [-3.975, 9.708, 11.375], [-2.877, 6.156, 11.881], [-0.447, 1.342, 11.895], [0.55, 7.039, 11.951], [-5.404, 6.18, 12.092], [1.899, 4.582, 12.944], [-1.986, 3.12, 12.977], [-1.913, 9.342, 13.088], [3.414, 7.038, 13.704], [-4.631, 4.212, 13.749], [-0.811, 5.746, 13.77], [0.69, 1.818, 14.318], [0.673, 8.454, 14.392], [-3.502, 7.102, 14.399], [0.618, 4.155, 14.769], [-4.806, 9.006, 14.797], [-0.768, 3.656, 14.813], [-3.342, 2.718, 14.83], [-3.382, 9.421, 14.828], [-0.748, 10.243, 14.845], [-2.511, 11.218, 15.2], [1.486, 5.913, 15.273], [-2.532, 4.534, 15.326], [-0.257, 0.157, 15.656], [2.357, 7.707, 15.662], [-5.683, 5.004, 15.673], [-0.296, 6.843, 15.689], [-4.303, 5.456, 15.712], [-1.707, 6.374, 15.733], [-1.636, 2.006, 16.275], [-1.682, 8.653, 16.303], [-5.712, 7.366, 16.301], [-4.357, 10.114, 16.885], [-4.387, 3.381, 16.898], [-0.368, 4.777, 16.886], [-7.072, 4.842, 17.533], [-3.09, 6.186, 17.563], [0.956, 7.532, 17.545], [-0.44, 2.717, 18.149], [-4.462, 8.069, 18.141], [-0.431, 9.386, 18.159], [-3.1, 8.512, 18.17], [-3.079, 1.822, 18.149], [0.918, 3.172, 18.145], [-2.216, 3.634, 18.532], [1.79, 4.976, 18.544], [-2.216, 10.298, 18.597], [-1.347, 5.433, 18.958], [2.667, 6.774, 18.952], [-5.363, 4.089, 18.977], [-3.991, 11.226, 18.979], [-4.008, 4.547, 18.951], [0.012, 5.888, 18.965], [-1.343, 1.086, 19.579], [-5.4, 6.42, 19.577], [-1.361, 7.751, 19.549], [-4.089, 9.167, 20.236], [-4.045, 2.508, 20.22], [-0.066, 3.859, 20.224]]}, "structure_relaxed_in_r2scan": {"lattice_angstrom": [[4.01, 8.019, 0.0], [-8.019, 4.01, 0.0], [3.697, -0.767, 37.151]], "species": ["Sc", "Sc", "Sc", "C", "C", "C", "C", "C", "C", "Co", "Co", "Co", "C", "C", "C", "C", "C", "C", "Sc", "Sc", "Sc", "Sc", "Sc", "Sc", "Sc", "Sc", "Sc", "As", "As", "Ga", "Ga", "As", "As", "As", "Sc", "Ga", "Ga", "Ga", "Ga", "As", "As", "As", "As", "As", "Ga", "Ga", "Ga", "Ga", "Ga", "As", "As", "As", "As", "As", "Ga", "Ga", "Ga", "Ga", "Ga", "As", "As", "As", "As", "As", "Ga", "Ga", "Ga", "Ga", "Ga", "As", "As", "As", "As", "As", "Ga", "Ga", "Ga", "Ga", "Ga", "As", "As", "As", "As", "As", "Ga", "Ga", "Ga", "Ga", "Ga", "As", "As", "As", "As", "As", "Ga", "Ga", "Ga", "Ga", "Ga", "As", "As", "As", "As", "As", "Ga", "Ga", "Ga", "Ga", "Ga", "Sc", "As", "As", "As", "As", "As", "As", "Sc", "Sc", "Sc", "Sc", "Sc", "Sc", "Sc", "Sc", "Sc", "C", "C", "C", "C", "C", "C", "Co", "Co", "Co", "C", "C", "C", "C", "C", "C", "Sc", "Sc", "Sc", "Sc", "Sc", "Sc", "Sc", "Sc", "Sc", "C", "C", "C", "C", "C", "C", "Co", "Co", "Co", "C", "C", "C", "C", "C", "C", "Sc", "Sc", "Sc", "Sc", "Sc", "Sc"], "cartesian_positions_angstrom": [[1.558, 8.622, -16.299], [-2.398, 7.334, -16.307], [-6.468, 5.995, -16.298], [-3.804, 9.198, -15.754], [-2.412, 9.646, -15.727], [1.569, 4.271, -15.695], [0.17, 3.802, -15.689], [-2.473, 2.969, -15.66], [-3.835, 2.51, -15.647], [2.431, 6.085, -15.292], [-5.584, 3.45, -15.215], [-1.598, 4.739, -15.187], [-4.75, 5.269, -14.863], [-3.356, 5.712, -14.883], [-7.38, 4.382, -14.872], [-0.693, 6.526, -14.826], [3.274, 7.889, -14.833], [0.68, 6.961, -14.812], [-4.659, 7.574, -14.408], [-0.836, 2.127, -14.283], [-0.679, 8.858, -14.245], [-3.391, 10.348, -13.836], [0.59, 4.825, -13.72], [-3.518, 3.745, -13.665], [-2.086, 6.353, -13.006], [-6.194, 5.208, -12.937], [2.009, 7.352, -12.856], [-3.091, 1.6, -12.096], [-5.224, 8.726, -12.043], [0.09, 2.92, -11.506], [-2.789, 8.722, -11.645], [-3.535, 11.348, -11.36], [-3.98, 5.189, -11.344], [-0.135, 5.621, -11.219], [-5.154, 2.665, -10.525], [-6.075, 6.013, -9.978], [-1.645, 2.062, -9.972], [1.933, 5.922, -9.864], [-2.117, 5.972, -9.772], [-1.987, 8.208, -8.724], [2.032, 8.044, -8.572], [-5.962, 7.973, -8.428], [-5.981, 4.059, -8.422], [-2.089, 3.96, -8.398], [-0.032, 8.041, -7.172], [-3.891, 8.089, -7.127], [4.012, 8.017, -7.101], [-0.002, 3.998, -7.062], [-4.058, 4.078, -6.965], [-4.017, 1.997, -5.664], [-3.983, 6.104, -5.638], [-4.003, 10.046, -5.661], [-0.005, 1.991, -5.657], [-0.003, 6.042, -5.694], [2.005, 6.015, -4.253], [-2.005, 2.005, -4.253], [-2.005, 6.015, -4.253], [-2.005, 10.024, -4.253], [-6.015, 6.015, -4.253], [2.005, 8.019, -2.835], [-2.005, 4.01, -2.835], [-2.005, 8.019, -2.835], [-6.015, 4.01, -2.835], [2.005, 4.01, -2.835], [-4.01, 8.019, -1.418], [4.01, 8.019, -1.418], [0.0, 4.01, -1.418], [0.0, 8.019, -1.418], [-4.01, 4.01, -1.418], [-4.01, 10.024, 0.0], [0.0, 2.005, 0.0], [0.0, 6.015, 0.0], [-4.01, 2.005, 0.0], [-4.01, 6.015, 0.0], [-2.005, 6.015, 1.418], [-2.005, 10.024, 1.418], [-6.015, 6.015, 1.418], [2.005, 6.015, 1.418], [-2.005, 2.005, 1.418], [-2.005, 8.019, 2.835], [-6.015, 4.01, 2.835], [2.005, 4.01, 2.835], [2.005, 8.019, 2.835], [-2.005, 4.01, 2.835], [0.0, 4.01, 4.253], [0.0, 8.019, 4.253], [-4.01, 4.01, 4.253], [-4.01, 8.019, 4.253], [0.0, 0.0, 4.253], [0.041, 6.004, 5.657], [-3.973, 2.013, 5.693], [-4.0, 6.026, 5.69], [-4.06, 10.033, 5.7], [0.01, 2.013, 5.649], [-2.014, 10.078, 7.035], [-1.944, 6.026, 7.048], [-6.037, 6.1, 7.075], [-1.938, 2.078, 7.114], [1.963, 5.933, 7.191], [-6.139, 4.086, 8.428], [1.782, 8.055, 8.468], [-2.109, 8.054, 8.421], [-1.774, 4.084, 8.563], [1.862, 3.931, 8.705], [-3.941, 4.083, 9.535], [-0.232, 8.36, 9.891], [-4.003, 7.727, 9.904], [-0.077, 4.024, 10.551], [2.576, 7.497, 10.658], [-6.509, 3.869, 11.023], [-4.124, 2.482, 11.345], [-4.025, 9.662, 11.363], [-2.915, 6.188, 11.788], [-0.485, 1.318, 11.921], [0.48, 7.045, 11.855], [-5.463, 6.142, 12.079], [1.881, 4.569, 12.911], [-1.969, 3.136, 12.955], [-1.928, 9.32, 13.058], [3.429, 7.018, 13.708], [-4.647, 4.182, 13.711], [-0.802, 5.778, 13.749], [0.703, 1.809, 14.298], [0.665, 8.442, 14.34], [-3.506, 7.094, 14.342], [0.597, 4.153, 14.769], [-4.798, 8.99, 14.81], [-0.764, 3.664, 14.821], [-3.352, 2.704, 14.83], [-3.397, 9.402, 14.843], [-0.735, 10.234, 14.848], [-2.506, 11.214, 15.18], [1.475, 5.92, 15.203], [-2.55, 4.542, 15.237], [-0.257, 0.136, 15.662], [2.367, 7.699, 15.638], [-5.663, 4.977, 15.673], [-0.295, 6.814, 15.7], [-4.306, 5.431, 15.679], [-1.695, 6.353, 15.715], [-1.645, 1.999, 16.285], [-1.683, 8.635, 16.285], [-5.703, 7.362, 16.308], [-4.355, 10.083, 16.903], [-4.372, 3.349, 16.918], [-0.367, 4.757, 16.912], [-7.062, 4.816, 17.545], [-3.084, 6.152, 17.559], [0.957, 7.5, 17.546], [-0.434, 2.692, 18.16], [-4.453, 8.033, 18.152], [-0.429, 9.353, 18.16], [-3.086, 8.48, 18.174], [-3.072, 1.793, 18.154], [0.928, 3.148, 18.156], [-2.209, 3.603, 18.563], [1.8, 4.941, 18.566], [-2.213, 10.271, 18.59], [-1.339, 5.401, 18.972], [2.678, 6.732, 18.969], [-5.353, 4.051, 18.984], [-3.979, 11.187, 18.98], [-3.995, 4.513, 18.97], [0.027, 5.856, 18.977], [-1.34, 1.048, 19.586], [-5.386, 6.376, 19.602], [-1.353, 7.714, 19.562], [-4.07, 9.112, 20.229], [-4.048, 2.47, 20.208], [-0.053, 3.824, 20.225]]}}, {"contact_face": "(001)", "contact_strains_percent": [-1.1, -5.9], "area_angstrom2": 96.5, "formula": "C56As56Co14Ga48Sc56", "electron_barrier_eV": 0.64, "hole_barrier_eV": 0.58, "interface_energy_J_per_m2": -0.27, "rough_electron_barriers_at_the_semiconductors_upper_and_lower_faces_from_the_field_in_its_middle_eV": [0.78, 0.51], "k_mesh": [4, 2, 1], "largest_force_eV_per_angstrom": 0.038, "relaxation_settled": true, "thickest_mixed_layer_angstrom": 0.6, "contact_atoms": 126, "contact_atoms_over_3.6_angstrom_from_the_semiconductors": 98, "structure_from_the_learned_potential": {"lattice_angstrom": [[-8.019, 0.0, 0.0], [-4.01, -12.029, 0.0], [1.491, -0.934, 39.58]], "species": ["C", "C", "C", "C", "C", "C", "C", "C", "C", "C", "C", "C", "C", "C", "Sc", "Sc", "Sc", "Sc", "Sc", "Sc", "Sc", "Sc", "Sc", "Sc", "Sc", "Sc", "Sc", "As", "As", "As", "As", "As", "As", "As", "Sc", "Ga", "Ga", "Ga", "Ga", "Ga", "Ga", "As", "As", "As", "As", "As", "As", "Ga", "Ga", "Ga", "Ga", "Ga", "Ga", "As", "As", "As", "As", "As", "As", "Ga", "Ga", "Ga", "Ga", "Ga", "Ga", "As", "As", "As", "As", "As", "As", "Ga", "Ga", "Ga", "Ga", "Ga", "Ga", "As", "As", "As", "As", "As", "As", "Ga", "Ga", "Ga", "Ga", "Ga", "Ga", "As", "As", "As", "As", "As", "As", "Ga", "Ga", "Ga", "Ga", "Ga", "Ga", "As", "As", "As", "As", "As", "As", "Ga", "Ga", "Ga", "Ga", "Ga", "Ga", "As", "As", "As", "As", "As", "As", "Ga", "Ga", "Ga", "Ga", "Ga", "Ga", "Sc", "As", "As", "As", "As", "As", "As", "As", "Sc", "Sc", "Sc", "Sc", "Sc", "Sc", "Sc", "Sc", "Sc", "Sc", "Sc", "Sc", "Sc", "C", "C", "C", "C", "C", "C", "C", "C", "C", "C", "C", "C", "C", "C", "Co", "Co", "Co", "Co", "Co", "Co", "Co", "Sc", "Sc", "Sc", "Sc", "Sc", "Sc", "Sc", "C", "C", "C", "C", "C", "C", "C", "C", "C", "C", "C", "C", "C", "C", "Sc", "Sc", "Sc", "Sc", "Sc", "Sc", "Sc", "Sc", "Sc", "Sc", "Sc", "Sc", "Sc", "Sc", "C", "C", "C", "C", "C", "C", "C", "C", "C", "C", "C", "C", "C", "C", "Co", "Co", "Co", "Co", "Co", "Co", "Co", "Sc", "Sc", "Sc", "Sc", "Sc", "Sc", "Sc"], "cartesian_positions_angstrom": [[-3.023, -2.676, -15.378], [-2.229, -3.796, -15.365], [-10.804, -8.974, -15.161], [-3.57, -7.788, -15.157], [-6.46, -9.554, -15.158], [-7.948, -7.242, -15.17], [-5.658, -10.72, -15.156], [-8.766, -6.096, -15.179], [-5.912, -4.387, -15.181], [-9.326, -11.263, -15.151], [-7.293, -2.068, -15.177], [-5.032, -5.489, -15.167], [-8.18, -0.982, -15.168], [-4.482, -0.376, -15.152], [-8.112, -4.06, -14.579], [-5.78, -7.513, -14.535], [-8.626, -9.252, -14.474], [-5.137, -2.4, -14.499], [-11.5, -10.996, -14.472], [-2.314, -0.77, -14.499], [-2.879, -5.733, -14.47], [-3.205, -8.422, -12.841], [-8.907, -11.827, -12.798], [-5.497, -4.908, -12.793], [-6.052, -10.136, -12.753], [-8.343, -6.658, -12.713], [-7.746, -1.545, -12.673], [-8.0, -4.105, -12.022], [-5.771, -7.45, -11.965], [-2.324, -0.767, -11.91], [-5.142, -2.338, -11.829], [-8.54, -9.274, -11.802], [-2.963, -6.015, -11.798], [-11.576, -10.939, -11.783], [-2.53, -3.435, -11.631], [-6.024, -10.023, -10.016], [-10.049, -10.048, -9.96], [-6.81, -6.293, -9.868], [-9.404, -6.087, -9.832], [-6.547, -1.996, -9.799], [-1.073, -1.628, -9.784], [-1.986, -3.89, -8.749], [-6.09, -4.136, -8.681], [-5.879, -0.001, -8.504], [-10.134, -8.05, -8.504], [-6.126, -8.123, -8.42], [-5.855, -11.887, -8.373], [-4.035, -4.019, -7.248], [-8.019, -4.009, -7.157], [-4.095, -7.983, -7.066], [-3.905, -0.046, -7.056], [-8.123, -8.102, -7.037], [-11.884, -11.949, -7.004], [-8.055, -6.02, -5.702], [-8.001, -2.007, -5.694], [-4.008, -5.962, -5.711], [-4.008, -2.069, -5.711], [-8.025, -10.08, -5.636], [-3.992, -9.968, -5.627], [-6.015, -10.024, -4.253], [-6.015, -6.015, -4.253], [-10.024, -10.024, -4.253], [-10.024, -6.015, -4.253], [-2.005, -2.005, -4.253], [-6.015, -2.005, -4.253], [-6.015, -8.019, -2.835], [-6.015, -4.01, -2.835], [-10.024, -8.019, -2.835], [-2.005, -4.01, -2.835], [-2.005, 0.0, -2.835], [-6.015, 0.0, -2.835], [-4.01, -12.029, -1.418], [-4.01, -8.019, -1.418], [-8.019, -12.029, -1.418], [-8.019, -8.019, -1.418], [-8.019, -4.01, -1.418], [-4.01, -4.01, -1.418], [-4.01, -10.024, 0.0], [-4.01, -6.015, 0.0], [-8.019, -10.024, 0.0], [-8.019, -6.015, 0.0], [-8.019, -2.005, 0.0], [-4.01, -2.005, 0.0], [-6.015, -2.005, 1.418], [-10.024, -10.024, 1.418], [-2.005, -2.005, 1.418], [-6.015, -10.024, 1.418], [-6.015, -6.015, 1.418], [-2.005, -6.015, 1.418], [-10.024, -12.029, 2.835], [-10.024, -8.019, 2.835], [-6.015, -12.029, 2.835], [-6.015, -8.019, 2.835], [-6.015, -4.01, 2.835], [-2.005, -4.01, 2.835], [-4.01, -4.01, 4.253], [-8.019, -12.029, 4.253], [-8.019, -4.01, 4.253], [-4.01, -12.029, 4.253], [-4.01, -8.019, 4.253], [-8.019, -8.019, 4.253], [-4.111, -2.01, 5.654], [-8.027, -10.026, 5.679], [-8.003, -2.005, 5.705], [-3.932, -10.025, 5.634], [-4.013, -6.013, 5.72], [-8.012, -6.012, 5.668], [-2.092, -1.999, 6.961], [-5.94, -9.969, 6.967], [-9.983, -6.08, 7.114], [-6.051, -6.008, 7.137], [-10.024, -10.016, 7.162], [-6.018, -1.979, 7.234], [-6.032, -11.998, 8.317], [-2.056, -3.965, 8.384], [-5.929, -8.059, 8.458], [-9.919, -8.032, 8.638], [-10.016, -11.992, 8.694], [-6.096, -4.053, 8.73], [-8.268, -3.066, 9.785], [-8.184, -0.474, 9.789], [-7.851, -11.38, 9.808], [-7.842, -8.767, 9.871], [-3.856, -3.715, 10.034], [-3.959, -8.189, 10.028], [-6.352, -4.924, 11.45], [-3.831, -5.959, 11.774], [-4.622, -11.087, 11.866], [-6.869, -7.553, 11.885], [-3.453, -0.728, 11.891], [-9.033, -4.2, 11.919], [-6.151, -2.349, 11.977], [-9.816, -9.347, 12.036], [-7.224, -10.126, 12.739], [-0.793, -1.62, 12.778], [-9.395, -6.759, 12.772], [-4.279, -8.5, 12.775], [-3.633, -3.316, 12.788], [-10.028, -11.885, 12.877], [-4.048, -5.864, 14.48], [-6.845, -7.522, 14.522], [-4.58, -11.056, 14.515], [-9.066, -4.207, 14.549], [-3.419, -0.722, 14.525], [-6.267, -2.555, 14.554], [-9.73, -9.306, 14.606], [-8.986, -7.271, 15.193], [-9.892, -6.197, 15.188], [-8.437, -2.176, 15.195], [-4.088, -2.754, 15.2], [-3.252, -3.888, 15.195], [-1.249, -1.037, 15.187], [-6.733, -10.74, 15.186], [-4.683, -7.874, 15.203], [-7.52, -9.572, 15.196], [-3.896, -9.043, 15.208], [-5.603, -0.476, 15.209], [-10.423, -11.342, 15.218], [-6.158, -5.58, 15.38], [-6.962, -4.47, 15.425], [-7.705, -3.315, 16.801], [-2.562, -5.04, 16.726], [-5.409, -6.742, 16.784], [-11.171, -10.199, 16.751], [-8.268, -8.457, 16.745], [-5.99, -11.9, 16.733], [-4.831, -1.588, 16.74], [-8.028, -5.912, 16.835], [-2.859, -7.605, 16.76], [-5.713, -9.314, 16.745], [-7.425, -0.749, 16.744], [-8.572, -11.044, 16.744], [-2.255, -2.459, 16.749], [-5.087, -4.157, 16.827], [-6.961, -4.439, 18.287], [-9.857, -6.176, 18.26], [-4.675, -7.895, 18.271], [-10.415, -11.325, 18.244], [-7.548, -9.604, 18.245], [-1.246, -1.0, 18.247], [-4.078, -2.703, 18.258], [-8.452, -2.165, 18.268], [-3.275, -3.891, 18.258], [-6.156, -5.617, 18.283], [-3.868, -9.063, 18.256], [-9.044, -7.358, 18.264], [-6.726, -10.765, 18.241], [-5.58, -0.454, 18.246], [-9.148, -4.172, 19.07], [-3.982, -5.898, 19.085], [-6.846, -7.622, 19.08], [-4.566, -11.046, 19.073], [-9.717, -9.341, 19.071], [-3.416, -0.719, 19.066], [-6.274, -2.439, 19.081], [-6.56, -5.034, 20.54], [-9.432, -6.768, 20.527], [-4.272, -8.486, 20.554], [-10.003, -11.894, 20.545], [-7.14, -10.189, 20.547], [-0.838, -1.579, 20.536], [-3.702, -3.305, 20.522], [-8.742, -4.762, 21.321], [-3.599, -6.499, 21.347], [-6.446, -8.206, 21.366], [-4.148, -11.626, 21.377], [-9.307, -9.913, 21.377], [-3.009, -1.304, 21.343], [-5.845, -3.025, 21.346], [-7.256, -7.038, 21.349], [-10.123, -8.749, 21.374], [-4.97, -10.468, 21.381], [-6.657, -1.843, 21.351], [-3.818, -0.136, 21.365], [-1.524, -3.579, 21.322], [-4.403, -5.31, 21.344], [-8.016, -5.898, 22.809], [-2.823, -7.603, 22.873], [-5.715, -9.337, 22.873], [-7.418, -0.734, 22.876], [-8.567, -11.042, 22.882], [-2.275, -2.457, 22.814], [-5.105, -4.156, 22.856], [-8.289, -8.468, 22.878], [-11.144, -10.192, 22.889], [-5.992, -11.92, 22.884], [-7.679, -3.294, 22.773], [-4.831, -1.584, 22.86], [-2.588, -5.053, 22.78], [-5.424, -6.747, 22.851]]}, "structure_relaxed_in_r2scan": {"lattice_angstrom": [[-8.019, 0.0, 0.0], [-4.01, -12.029, 0.0], [1.486, -0.952, 39.577]], "species": ["C", "C", "C", "C", "C", "C", "C", "C", "C", "C", "C", "C", "C", "C", "Sc", "Sc", "Sc", "Sc", "Sc", "Sc", "Sc", "Sc", "Sc", "Sc", "Sc", "Sc", "Sc", "As", "As", "As", "As", "As", "As", "As", "Sc", "Ga", "Ga", "Ga", "Ga", "Ga", "Ga", "As", "As", "As", "As", "As", "As", "Ga", "Ga", "Ga", "Ga", "Ga", "Ga", "As", "As", "As", "As", "As", "As", "Ga", "Ga", "Ga", "Ga", "Ga", "Ga", "As", "As", "As", "As", "As", "As", "Ga", "Ga", "Ga", "Ga", "Ga", "Ga", "As", "As", "As", "As", "As", "As", "Ga", "Ga", "Ga", "Ga", "Ga", "Ga", "As", "As", "As", "As", "As", "As", "Ga", "Ga", "Ga", "Ga", "Ga", "Ga", "As", "As", "As", "As", "As", "As", "Ga", "Ga", "Ga", "Ga", "Ga", "Ga", "As", "As", "As", "As", "As", "As", "Ga", "Ga", "Ga", "Ga", "Ga", "Ga", "Sc", "As", "As", "As", "As", "As", "As", "As", "Sc", "Sc", "Sc", "Sc", "Sc", "Sc", "Sc", "Sc", "Sc", "Sc", "Sc", "Sc", "Sc", "C", "C", "C", "C", "C", "C", "C", "C", "C", "C", "C", "C", "C", "C", "Co", "Co", "Co", "Co", "Co", "Co", "Co", "Sc", "Sc", "Sc", "Sc", "Sc", "Sc", "Sc", "C", "C", "C", "C", "C", "C", "C", "C", "C", "C", "C", "C", "C", "C", "Sc", "Sc", "Sc", "Sc", "Sc", "Sc", "Sc", "Sc", "Sc", "Sc", "Sc", "Sc", "Sc", "Sc", "C", "C", "C", "C", "C", "C", "C", "C", "C", "C", "C", "C", "C", "C", "Co", "Co", "Co", "Co", "Co", "Co", "Co", "Sc", "Sc", "Sc", "Sc", "Sc", "Sc", "Sc"], "cartesian_positions_angstrom": [[-3.045, -2.651, -15.342], [-2.217, -3.77, -15.291], [-10.787, -8.947, -15.183], [-3.579, -7.792, -15.184], [-6.451, -9.551, -15.174], [-7.94, -7.221, -15.185], [-5.64, -10.698, -15.17], [-8.752, -6.082, -15.2], [-5.877, -4.372, -15.186], [-9.312, -11.259, -15.18], [-7.31, -2.06, -15.192], [-5.041, -5.491, -15.198], [-8.158, -0.96, -15.196], [-4.459, -0.356, -15.179], [-8.114, -4.044, -14.56], [-5.778, -7.503, -14.536], [-8.618, -9.239, -14.489], [-5.136, -2.371, -14.499], [-11.476, -10.986, -14.48], [-2.284, -0.77, -14.508], [-2.865, -5.724, -14.494], [-3.196, -8.407, -12.871], [-8.898, -11.815, -12.845], [-5.466, -4.889, -12.796], [-6.042, -10.114, -12.772], [-8.33, -6.665, -12.723], [-7.731, -1.52, -12.666], [-7.94, -4.107, -11.995], [-5.776, -7.421, -11.963], [-2.306, -0.753, -11.918], [-5.11, -2.305, -11.825], [-8.541, -9.299, -11.809], [-2.925, -5.986, -11.832], [-11.558, -10.909, -11.781], [-2.467, -3.408, -11.741], [-6.029, -10.013, -10.021], [-10.044, -10.044, -9.948], [-6.818, -6.269, -9.879], [-9.397, -6.072, -9.842], [-6.536, -1.997, -9.819], [-1.075, -1.655, -9.807], [-1.978, -3.891, -8.738], [-6.089, -4.129, -8.658], [-5.876, 0.001, -8.495], [-10.148, -8.04, -8.503], [-6.134, -8.107, -8.418], [-5.863, -11.896, -8.384], [-4.023, -4.02, -7.257], [-8.022, -4.009, -7.139], [-4.102, -7.979, -7.062], [-3.904, -0.049, -7.053], [-8.133, -8.11, -7.04], [-11.888, -11.938, -7.012], [-8.057, -6.025, -5.697], [-8.0, -1.998, -5.692], [-4.009, -5.961, -5.705], [-4.007, -2.071, -5.706], [-8.027, -10.08, -5.631], [-3.995, -9.964, -5.622], [-6.015, -10.024, -4.253], [-6.015, -6.015, -4.253], [-10.024, -10.024, -4.253], [-10.024, -6.015, -4.253], [-2.005, -2.005, -4.253], [-6.015, -2.005, -4.253], [-6.015, -8.019, -2.835], [-6.015, -4.01, -2.835], [-10.024, -8.019, -2.835], [-2.005, -4.01, -2.835], [-2.005, 0.0, -2.835], [-6.015, 0.0, -2.835], [-4.01, -12.029, -1.418], [-4.01, -8.019, -1.418], [-8.019, -12.029, -1.418], [-8.019, -8.019, -1.418], [-8.019, -4.01, -1.418], [-4.01, -4.01, -1.418], [-4.01, -10.024, 0.0], [-4.01, -6.015, 0.0], [-8.019, -10.024, 0.0], [-8.019, -6.015, 0.0], [-8.019, -2.005, 0.0], [-4.01, -2.005, 0.0], [-6.015, -2.005, 1.418], [-10.024, -10.024, 1.418], [-2.005, -2.005, 1.418], [-6.015, -10.024, 1.418], [-6.015, -6.015, 1.418], [-2.005, -6.015, 1.418], [-10.024, -12.029, 2.835], [-10.024, -8.019, 2.835], [-6.015, -12.029, 2.835], [-6.015, -8.019, 2.835], [-6.015, -4.01, 2.835], [-2.005, -4.01, 2.835], [-4.01, -4.01, 4.253], [-8.019, -12.029, 4.253], [-8.019, -4.01, 4.253], [-4.01, -12.029, 4.253], [-4.01, -8.019, 4.253], [-8.019, -8.019, 4.253], [-4.108, -2.006, 5.643], [-8.027, -10.024, 5.677], [-8.002, -2.004, 5.705], [-3.928, -10.025, 5.624], [-4.014, -6.009, 5.715], [-8.018, -6.012, 5.66], [-2.095, -2.001, 6.963], [-5.934, -9.979, 6.96], [-9.986, -6.078, 7.113], [-6.058, -6.003, 7.129], [-10.026, -10.004, 7.159], [-6.008, -1.976, 7.228], [-6.025, -11.997, 8.321], [-2.097, -3.971, 8.388], [-5.889, -8.054, 8.433], [-9.929, -8.026, 8.641], [-10.011, -11.987, 8.677], [-6.122, -4.052, 8.718], [-8.297, -3.056, 9.788], [-8.174, -0.486, 9.8], [-7.847, -11.375, 9.818], [-7.81, -8.777, 9.832], [-3.893, -3.751, 10.054], [-3.979, -8.224, 10.062], [-6.386, -4.929, 11.481], [-3.879, -5.963, 11.838], [-4.58, -11.116, 11.899], [-6.877, -7.579, 11.892], [-3.433, -0.721, 11.906], [-9.039, -4.205, 11.923], [-6.157, -2.37, 11.989], [-9.801, -9.374, 12.036], [-7.214, -10.148, 12.783], [-0.785, -1.629, 12.817], [-9.41, -6.772, 12.796], [-4.278, -8.515, 12.815], [-3.629, -3.326, 12.805], [-10.014, -11.905, 12.926], [-4.06, -5.867, 14.507], [-6.852, -7.527, 14.542], [-4.572, -11.059, 14.55], [-9.032, -4.203, 14.562], [-3.401, -0.745, 14.549], [-6.251, -2.576, 14.581], [-9.725, -9.318, 14.615], [-9.003, -7.294, 15.238], [-9.858, -6.193, 15.21], [-8.415, -2.176, 15.236], [-4.078, -2.765, 15.244], [-3.25, -3.89, 15.225], [-1.231, -1.049, 15.22], [-6.735, -10.75, 15.222], [-4.69, -7.888, 15.236], [-7.531, -9.595, 15.228], [-3.887, -9.04, 15.24], [-5.589, -0.478, 15.246], [-10.421, -11.362, 15.253], [-6.153, -5.595, 15.358], [-6.975, -4.469, 15.409], [-7.702, -3.328, 16.834], [-2.546, -5.04, 16.733], [-5.406, -6.752, 16.806], [-11.164, -10.204, 16.768], [-8.276, -8.469, 16.757], [-5.976, -11.903, 16.753], [-4.832, -1.607, 16.757], [-7.996, -5.91, 16.837], [-2.853, -7.607, 16.778], [-5.709, -9.315, 16.77], [-7.414, -0.761, 16.775], [-8.565, -11.055, 16.767], [-2.243, -2.464, 16.778], [-5.105, -4.181, 16.834], [-6.95, -4.445, 18.305], [-9.836, -6.174, 18.262], [-4.666, -7.9, 18.285], [-10.402, -11.329, 18.259], [-7.537, -9.6, 18.251], [-1.241, -1.001, 18.269], [-4.082, -2.718, 18.263], [-8.451, -2.174, 18.287], [-3.283, -3.911, 18.262], [-6.151, -5.635, 18.296], [-3.859, -9.071, 18.274], [-9.031, -7.362, 18.266], [-6.729, -10.777, 18.252], [-5.577, -0.473, 18.256], [-9.139, -4.18, 19.078], [-3.974, -5.905, 19.087], [-6.839, -7.627, 19.086], [-4.556, -11.052, 19.075], [-9.711, -9.344, 19.073], [-3.409, -0.729, 19.066], [-6.269, -2.448, 19.09], [-6.552, -5.041, 20.55], [-9.422, -6.77, 20.539], [-4.263, -8.491, 20.562], [-9.994, -11.903, 20.554], [-7.132, -10.194, 20.554], [-0.835, -1.585, 20.542], [-3.695, -3.313, 20.536], [-8.74, -4.778, 21.331], [-3.588, -6.502, 21.358], [-6.434, -8.215, 21.364], [-4.143, -11.641, 21.379], [-9.308, -9.923, 21.375], [-3.012, -1.315, 21.343], [-5.858, -3.042, 21.358], [-7.247, -7.043, 21.348], [-10.112, -8.746, 21.378], [-4.962, -10.473, 21.378], [-6.664, -1.853, 21.363], [-3.814, -0.14, 21.354], [-1.516, -3.583, 21.324], [-4.383, -5.307, 21.357], [-7.989, -5.891, 22.816], [-2.834, -7.616, 22.872], [-5.714, -9.348, 22.871], [-7.416, -0.744, 22.876], [-8.554, -11.045, 22.877], [-2.268, -2.464, 22.806], [-5.116, -4.172, 22.868], [-8.284, -8.462, 22.858], [-11.139, -10.201, 22.874], [-5.981, -11.929, 22.864], [-7.699, -3.312, 22.782], [-4.826, -1.595, 22.843], [-2.556, -5.048, 22.794], [-5.416, -6.753, 22.84]]}}], "notes_on_the_results": {"notes": ["in cells 1 and 2 the two interfaces together are rich in the semiconductor's anions, as the search could choose among a face's endings and add atoms; a real contact with fewer to draw on could have another barrier", "at electron barriers under 0.23 eV the Fermi level is inside r²SCAN's own conduction band, whose electrons may hold the barrier up", "in 1 of its 2 cells the two crystals have mixed, so the interface isn't abrupt: the barrier there is that of the mixed layer found, and not of the contact's own crystal and face, and the interface energy includes the heat of that reaction, as far as this thin cell and short search let it go", "the search could add or remove atoms at the chemical potentials given, as if from a reservoir, and the interface energy includes what that gained; had the two crystals been their only source, with pure elements left over, the same cells would give 1.36 J/m², or less if those elements reacted in turn", "the calculated gap is 0.2 to 0.4 eV narrower than the measured one"]}, "run_times": ["structure search with the learned potential PET-MAD, 4 runs (150 to 230 atoms): 914 to 1,556 s each on 16 vCPUs (AMD EPYC, Intel Xeon).", "r²SCAN relaxation in our DFT code (170 atoms): 424 s on 16 vCPUs (AMD EPYC).", "r²SCAN single point in our DFT code (170 atoms): 520 s on 60 vCPUs (Intel Xeon).", "r²SCAN relaxation in our DFT code (230 atoms): 447 s on 60 vCPUs (AMD EPYC).", "r²SCAN single point in our DFT code (230 atoms): 239 s on 60 vCPUs (Intel Xeon)."]}